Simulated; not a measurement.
{"property": "hyperfine couplings of a paramagnetic defect, as ESR and ENDOR would see them", "host": "β-Si₃N₄", "formula": "Si3N4", "defect": "Si on a site of N next to an interstitial H", "symbol": "Si_N–H_i", "charge": -1, "spin_S": "1/2", "lies_on": "site 2 of N's 2 kinds (3 Si at a mean 1.74 Å in the crystal)", "method": "Every coupling is calculated by DFT, and not measured, in the plane-wave PAW program VASP 6.6.1 (a patched build), with the tensors as in Szász, Hornos, Marsman and Gali (Phys. Rev. B 88, 075202). Each is under its method's name: the screened hybrid HSE06; DD-PBE0, an unscreened hybrid with a share of 1/ε∞ = 0.248 of exact exchange (with ε∞ from r²SCAN in our DFT code); the meta-GGA r²SCAN; or the GGA PBEsol. With less exact exchange a trapped carrier tends to spread further. The cell has 168 sites, on r²SCAN's lattice from our DFT code, with the Γ point alone, a cutoff of 400 eV and the PAW files H, N and Si_GW. The starting structure and the spin came from an earlier search over sites, shapes and spins, in r²SCAN and HSE06 in our DFT code. HSE06 relaxed it at that spin, aiming at forces under 0.05 eV/Å. Each method was then made self-consistent at that one structure and spin, from HSE06's orbitals. The contact term includes VASP's perturbative term for the core's polarisation at N, which VASP finds with a GGA's potential in every method. It leaves out the frozen core's polarisation at Si. The calculation is scalar-relativistic, with no spin–orbit coupling, and so has no g shift and no orbital term. It has no vibrations either. Nuclear spins, moments and abundances are from EasySpin's table, after Stone (IAEA INDC(NDS)-0658 and 0650).", "lab_check": "For nuclei other than transition-metal guests' own, the method passed its check against 73 measured couplings of 45 centres: HSE06's median error in a coupling's size was 7%, with 65 within 30%. DD-PBE0's was 7%, r²SCAN's 10% and PBEsol's 19%. HSE06's median error in 16 measured quadrupole couplings' sizes was 8%, and 58 of 71 centres had the point group of their source's model. Signs weren't checked, and many of the measured values were read from abstracts or from others' tables. Another 8 measured centres have no finished calculation.", "known_error": "In tests in HSE06 on a few centres, the largest coupling of the atom with the most spin changed by up to 7% in a cell twice as large (5 centres, in SiC, AlN, Si₃N₄ and HfO₂), by up to 3% with a higher cutoff and finer grids (9 centres), and by under 1% when relaxed further (10). In the first two of those tests, weaker couplings changed by up to 11% and 6%. All of those were at the Γ point. For five more centres in smaller cells of InGaZnO₄, In₂O₃ and ZnO, three of them at a mean-value point, the higher cutoff and finer grids changed none by over 4%. In narrower gaps the spin reaches further, and the errors are larger: for Se⁺ in Si, in PBEsol, 512 sites on a mesh changed the nearest Si's coupling by about 20%, and a weaker one by over a factor of two. Each PAW file was tested on a few small radicals or free ions, against all-electron X2C in PySCF in the same functional, with the coupling's operator by our own code. Each isotope below has VASP's error in a for the worst test with s-like spin, and for the worst with pure p or d spin, whose a comes from polarisation alone, where there was such a test. Those errors are percentages of the all-electron HSE06 value, and a positive one lies on the side away from zero. With p or d spin, much of r²SCAN's and PBEsol's difference from HSE06 in a is this error in the core's treatment, so b and the atoms' spins compare the functionals more fairly. The field gradients weren't tested in that way. Quadrupole couplings of B, Zn, Ga, Ge and In may be somewhat off. Searching 61 defects again, with three times the random moves, found a lower state at 7 of their 183 stable charges (4%).", "definitions": "Couplings are for H = S·A·I, with the state's whole spin S, and include the sign of the isotope's magnetic moment. The isotropic part a is the contact term. The axial part b is half of the dipolar principal value of largest size, so an axial tensor has a + 2b along its axis and a − b across it. At g = 2, 28.0 MHz splits a line by 1 mT. Vzz is the electric field gradient's principal value of largest size, and η is |Vxx − Vyy|/|Vzz|. In the methods other than HSE06, b and Vzz are from the principal values whose axes lie nearest to HSE06's. An atom's spin is the net spin, in electrons, of all the space that is nearer to it than to any other atom, so a vacancy's is shared among its neighbours. The parts by angular momentum are those within its PAW sphere, which misses much of a diffuse orbital and can take in some of a neighbour's. Places are in Å from the defect's middle. They and the axes are in the Cartesian frame of the primitive cell below. A small v is a vacancy.", "notes": ["In the search this charge was never the lowest, at any Fermi level in the gap, so it would be seen only out of equilibrium, as after light or irradiation."], "structure_in_HSE06": {"in_words": "One Si lies between the sites, with 1 H at 1.57 Å, 3 Si at 2.14 to 2.22 Å and 1 N at 2.74 Å. One H lies between the sites, with 1 Si at 1.57 Å. A 3-fold site of N is empty, 1.10 Å from the Si and 2.53 Å from the H. Those two atoms are 1.57 Å apart. A host's atom between the sites, with an empty site beside it, has sometimes just swung aside, with its bonds whole.", "atoms_as_element_x_y_z_spin": ["Si -0.02 0.01 -0.32 0.25", "H 1.12 -0.14 0.75 0.21", "Si -1.07 1.10 -1.94 0.21", "Si -1.11 1.15 1.16 0.00", "Si -0.92 -1.93 -0.43 0.03"]}, "spin_on_all_atoms_by_element": {"HSE06": {"H": 0.21, "N": 0.22, "Si": 0.58}, "DD-PBE0": {"H": 0.21, "N": 0.22, "Si": 0.58}, "r²SCAN": {"H": 0.21, "N": 0.22, "Si": 0.57}, "PBEsol": {"H": 0.2, "N": 0.23, "Si": 0.56}}, "isotopes": {"²⁹Si": {"I": "1/2", "γ/2π_MHz/T": -8.465, "natural_abundance_percent": 4.6832, "tests_on_radicals": {"with s-like spin": {"all_electron_a_in_HSE06_MHz": -416, "VASP's_error_percent": {"HSE06": 1, "r²SCAN": -5, "PBEsol": 2}}, "with pure p spin": {"all_electron_a_in_HSE06_MHz": -145, "VASP's_error_percent": {"HSE06": 3, "r²SCAN": -15, "PBEsol": 8}}, "VASP's_error_in_b_in_HSE06_percent": -1}}, "¹H": {"I": "1/2", "γ/2π_MHz/T": 42.577, "natural_abundance_percent": 99.9885, "tests_on_radicals": {"with s-like spin": {"all_electron_a_in_HSE06_MHz": 1440, "VASP's_error_percent": {"HSE06": 0, "r²SCAN": 1, "PBEsol": 0}}}}, "¹⁴N": {"I": "1", "γ/2π_MHz/T": 3.078, "Q_barn": 0.02044, "natural_abundance_percent": 99.632, "tests_on_radicals": {"with s-like spin": {"all_electron_a_in_HSE06_MHz": 127, "VASP's_error_percent": {"HSE06": 2, "r²SCAN": 13, "PBEsol": 5}}, "with pure p spin": {"all_electron_a_in_HSE06_MHz": 26.2, "VASP's_error_percent": {"HSE06": 6, "r²SCAN": 67, "PBEsol": 22}}, "VASP's_error_in_b_in_HSE06_percent": 3}}}, "about_the_shells": "No symmetry was imposed on the runs. The approximate point group has those of the crystal's operations that keep the nearby atoms within 0.07 Å (0.2 Å in a flexible network, if its bonds match), and the main spins and their couplings within 15%, in HSE06 or on a mesh if one was run. Spins and tensors are averaged over it, since the supercell and its k-point often have less symmetry than the defect. Where they split like nuclei by more than that, the group found is too low. A shell is the nuclei of one element that lie about as far from the defect's middle and whose principal values match within about 5% of the largest, by symmetry or by chance. Its values are their mean, and its place, neighbours and axis are those of one of them. Only the defect's own atoms, those with the most spin and the most strongly coupled are given, and none that lies nearly as close to the defect's image in the next cell. The values are for one frozen structure, whose spin can be gathered on fewer atoms than ESR finds. A real centre that hops or tunnels between like distortions shows their average, and one on another of the host's sites may differ.", "approximate_point_group": "C1", "shells": [{"nucleus": "²⁹Si", "count": 1, "role": "the defect's own and the one with the most spin in HSE06", "place_Å": "-0.02 0.01 -0.32", "neighbours": "1 H at 1.57 Å and 3 Si at 2.14 to 2.22 Å", "spin_on_each_atom": {"HSE06": 0.253, "DD-PBE0": 0.254, "r²SCAN": 0.255, "PBEsol": 0.226}, "spin_in_its_sphere_in_HSE06": {"s": 0.053, "p": 0.023, "d": 0.031}, "isotropic_a_MHz": {"HSE06": -487, "DD-PBE0": -487, "r²SCAN": -474, "PBEsol": -456}, "axial_b_MHz": {"HSE06": 13.4, "DD-PBE0": 13.4, "r²SCAN": 14.5, "PBEsol": 8.26}, "principal_values_in_HSE06_MHz": [-512, -488, -460]}, {"nucleus": "¹H", "count": 1, "role": "the defect's own", "place_Å": "1.12 -0.14 0.75", "from_the_nearest_atom_with_the_most_spin_Å": 1.57, "neighbours": "1 Si at 1.57 Å", "spin_on_each_atom": {"HSE06": 0.207, "DD-PBE0": 0.207, "r²SCAN": 0.208, "PBEsol": 0.202}, "spin_in_its_sphere_in_HSE06": {"s": 0.089, "p": -0.001}, "isotropic_a_MHz": {"HSE06": 345, "DD-PBE0": 346, "r²SCAN": 369, "PBEsol": 312}, "axial_b_MHz": {"HSE06": 1.09, "DD-PBE0": 1.09, "r²SCAN": 1.36, "PBEsol": 1.4}, "principal_values_in_HSE06_MHz": [348, 345, 343]}, {"nucleus": "²⁹Si", "count": 1, "place_Å": "-1.07 1.10 -1.94", "from_the_nearest_atom_with_the_most_spin_Å": 2.22, "neighbours": "3 N at 1.77 to 1.78 Å and 1 Si at 2.22 Å", "spin_on_each_atom": {"HSE06": 0.205, "DD-PBE0": 0.205, "r²SCAN": 0.203, "PBEsol": 0.19}, "spin_in_its_sphere_in_HSE06": {"s": 0.041, "p": 0.046, "d": 0.009}, "isotropic_a_MHz": {"HSE06": -388, "DD-PBE0": -388, "r²SCAN": -388, "PBEsol": -362}, "axial_b_MHz": {"HSE06": -19.4, "DD-PBE0": -19.4, "r²SCAN": -20.1, "PBEsol": -16.2}, "principal_values_in_HSE06_MHz": [-426, -371, -366], "axis_of_b_in_HSE06": "-0.34 -0.66 0.67"}, {"nucleus": "²⁹Si", "count": 1, "place_Å": "-0.92 -1.93 -0.43", "from_the_nearest_atom_with_the_most_spin_Å": 2.14, "neighbours": "3 N at 1.71 to 1.79 Å and 1 Si at 2.14 Å", "spin_on_each_atom": {"HSE06": 0.031, "DD-PBE0": 0.03, "r²SCAN": 0.027, "PBEsol": 0.038}, "spin_in_its_sphere_in_HSE06": {"s": -0.002, "d": 0.006}, "isotropic_a_MHz": {"HSE06": 23.5, "DD-PBE0": 23.6, "r²SCAN": 25.6, "PBEsol": 13.2}, "axial_b_MHz": {"HSE06": -2.33, "DD-PBE0": -2.33, "r²SCAN": -2.6, "PBEsol": -2.38}, "principal_values_in_HSE06_MHz": [27.8, 23.9, 18.8]}, {"nucleus": "²⁹Si", "count": 1, "place_Å": "-1.11 1.08 -4.82", "from_the_nearest_atom_with_the_most_spin_Å": 4.75, "neighbours": "4 N at 1.71 to 1.74 Å", "spin_on_each_atom": {"HSE06": 0.008, "DD-PBE0": 0.008, "r²SCAN": 0.009, "PBEsol": 0.01}, "spin_in_its_sphere_in_HSE06": {"s": 0.002, "p": 0.003, "d": 0.001}, "isotropic_a_MHz": {"HSE06": -21.7, "DD-PBE0": -21.6, "r²SCAN": -23.1, "PBEsol": -26.2}, "axial_b_MHz": {"HSE06": -1.23, "DD-PBE0": -1.23, "r²SCAN": -1.31, "PBEsol": -1.28}, "principal_values_in_HSE06_MHz": [-24.2, -20.6, -20.4], "axis_of_b_in_HSE06": "-0.32 0.81 -0.49"}, {"nucleus": "²⁹Si", "count": 1, "place_Å": "1.08 2.67 2.53", "from_the_nearest_atom_with_the_most_spin_Å": 4.05, "neighbours": "4 N at 1.70 to 1.74 Å", "spin_on_each_atom": {"HSE06": 0.005, "DD-PBE0": 0.005, "r²SCAN": 0.006, "PBEsol": 0.006}, "spin_in_its_sphere_in_HSE06": {"s": 0.002, "p": 0.002, "d": 0.001}, "isotropic_a_MHz": {"HSE06": -17.5, "DD-PBE0": -17.5, "r²SCAN": -18.6, "PBEsol": -20.7}, "axial_b_MHz": {"HSE06": -0.81, "DD-PBE0": -0.81, "r²SCAN": -0.87, "PBEsol": -0.82}, "principal_values_in_HSE06_MHz": [-19.1, -16.9, -16.5], "axis_of_b_in_HSE06": "0.67 0.01 0.74"}, {"nucleus": "¹⁴N", "count": 1, "place_Å": "-1.05 0.12 -3.41", "from_the_nearest_atom_with_the_most_spin_Å": 3.26, "neighbours": "3 Si at 1.71 to 1.77 Å", "spin_on_each_atom": {"HSE06": 0.032, "DD-PBE0": 0.032, "r²SCAN": 0.032, "PBEsol": 0.033}, "spin_in_its_sphere_in_HSE06": {"s": 0.005, "p": 0.014}, "isotropic_a_MHz": {"HSE06": 14.3, "DD-PBE0": 14.3, "r²SCAN": 15.4, "PBEsol": 14.5}, "core's_part_of_a_in_HSE06_MHz": -0.82, "axial_b_MHz": {"HSE06": 1.19, "DD-PBE0": 1.19, "r²SCAN": 1.27, "PBEsol": 1.16}, "principal_values_in_HSE06_MHz": [16.7, 13.2, 13.1], "axis_of_b_in_HSE06": "-0.49 0.01 0.87", "quadrupole_coupling_eQVzz/h_MHz": {"HSE06": -2.12, "DD-PBE0": -2.12, "r²SCAN": -2.05, "PBEsol": -1.97}, "η_in_HSE06": 0.3}, {"nucleus": "¹⁴N", "count": 1, "place_Å": "-2.51 2.12 -1.91", "from_the_nearest_atom_with_the_most_spin_Å": 3.63, "neighbours": "3 Si at 1.72 to 1.77 Å", "spin_on_each_atom": {"HSE06": 0.032, "DD-PBE0": 0.032, "r²SCAN": 0.032, "PBEsol": 0.031}, "spin_in_its_sphere_in_HSE06": {"s": 0.004, "p": 0.016}, "isotropic_a_MHz": {"HSE06": 12.7, "DD-PBE0": 12.7, "r²SCAN": 13.8, "PBEsol": 11.0}, "core's_part_of_a_in_HSE06_MHz": -1.03, "axial_b_MHz": {"HSE06": 1.36, "DD-PBE0": 1.36, "r²SCAN": 1.38, "PBEsol": 1.24}, "principal_values_in_HSE06_MHz": [15.4, 11.3, 11.3], "axis_of_b_in_HSE06": "-0.52 0.63 -0.57", "quadrupole_coupling_eQVzz/h_MHz": {"HSE06": -2.23, "DD-PBE0": -2.24, "r²SCAN": -2.19, "PBEsol": -2.06}, "η_in_HSE06": 0.11}], "agreement_between_methods": {"about": "Each is against HSE06. The overlap is 1 − Σ|s − s′|/Σ(|s| + |s′|) over all atoms, and is 1 where their spins are the same. The counts and the mean are over the shells above that have a principal value of 5 MHz or more in HSE06, and the mean is of the changes' sizes, in the principal value whose axis lies nearest to that of HSE06's largest. DD-PBE0 has nearly HSE06's share of exact exchange in this host, so their agreement is little test.", "DD-PBE0": {"overlap_of_the_atoms'_spins": 1.0, "shells_with_the_same_sign_of_a": "8 of 8", "same_strongest_shell": true, "mean_change_in_the_largest_principal_value_percent": 0}, "r²SCAN": {"overlap_of_the_atoms'_spins": 0.99, "shells_with_the_same_sign_of_a": "8 of 8", "same_strongest_shell": true, "mean_change_in_the_largest_principal_value_percent": 6}, "PBEsol": {"overlap_of_the_atoms'_spins": 0.95, "shells_with_the_same_sign_of_a": "8 of 8", "same_strongest_shell": true, "mean_change_in_the_largest_principal_value_percent": 14}}, "host_crystal": {"space_group": "P6_3/m", "primitive_cell_Å": ["0.0000 0.0000 -2.9061", "3.8027 -6.5865 0.0000", "-7.6055 0.0000 0.0000"], "supercell_matrix": [[0, 2, 1], [0, 1, -1], [-4, -1, 0]], "nearest_image_Å": 13.2}, "run_times": ["a rough start in PBEsol or PBEsol+U, an HSE06 relaxation, and the couplings in HSE06 and then in the three other methods, in VASP (169 atoms): 2,472 s on 16 vCPUs (AMD EPYC)."]}